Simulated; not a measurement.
{"formula": "C16H10AgClN2O4", "space_group": "Pc", "property": "band gap", "method": {"name": "HSE06, without phonons or spin–orbit coupling, but for the values that name the coupling", "program": "dft", "known_error": "In our tests on 80 compounds of Cu or Ag, HSE06 missed the measured gap by 0.35 eV on average, and was usually too narrow."}, "notes": ["Coordinates of k are in the reciprocal axes of the conventional cell."], "caution": "The crystal's structure or ground state is in some doubt; see the notes after the results.", "values": {"band_gap_eV": 2.87, "gap_type": "indirect, but nearly direct", "valence_top_at": "zone-boundary point k = (0.5, 0, 0)", "conduction_bottom_at": "Γ", "least_direct_gap_eV": 2.89, "least_direct_gap_at": "Γ", "band_gap_with_spin_orbit_eV": 2.86}, "structure": {"cell": {"a": 10.566, "b": 5.348, "c": 13.404, "beta": 114.4}, "sites": [["Ag", "2a", -0.0028, 0.2005, -0.004], ["C", "2a", 0.083, 0.1431, 0.2394], ["C", "2a", 0.0957, 0.0141, 0.3331], ["C", "2a", 0.4632, 0.0365, 0.885], ["C", "2a", 0.4906, 0.1494, 0.4627], ["C", "2a", 0.5528, 0.4587, 0.1302], ["C", "2a", 0.5645, 0.2139, 0.8942], ["C", "2a", 0.5822, 0.2785, 0.2103], ["C", "2a", 0.6215, 0.1685, 0.5514], ["C", "2a", 0.6503, 0.3564, 0.6367], ["C", "2a", 0.6942, 0.1968, 0.9796], ["C", "2a", 0.7122, 0.2739, 0.2991], ["C", "2a", 0.7261, -0.0033, 0.557], ["C", "2a", 0.7795, 0.3557, 0.7293], ["C", "2a", 0.8098, 0.454, 0.3081], ["C", "2a", 0.8611, 0.0099, 0.648], ["C", "2a", 0.8813, 0.1663, 0.7383], ["O", "2a", 0.0567, 0.3464, 0.5822], ["O", "2a", 0.2142, 0.4564, 0.5055], ["O", "2a", 0.238, 0.0663, 0.5968], ["O", "2a", 0.2907, 0.4434, 0.6989], ["N", "2a", 0.9665, 0.1327, 0.1484], ["N", "2a", 0.9961, 0.139, 0.8325], ["H", "2a", 0.1669, 0.258, 0.2382], ["H", "2a", 0.1866, 0.034, 0.4095], ["H", "2a", 0.3624, 0.0485, 0.8167], ["H", "2a", 0.4091, 0.2802, 0.4554], ["H", "2a", 0.4526, 0.4534, 0.0614], ["H", "2a", 0.5044, 0.139, 0.2028], ["H", "2a", 0.5403, 0.3646, 0.8353], ["H", "2a", 0.737, 0.1279, 0.3603], ["H", "2a", 0.771, 0.3405, 0.9894], ["H", "2a", 0.9123, 0.443, 0.3749], ["Cl", "2a", 0.2015, 0.3289, 0.5966]], "relaxed_in": "r²SCAN+rVV10", "starting_structure": "a measured one from the Crystallography Open Database"}, "ground_state": {"method": "r²SCAN+rVV10", "program": "dft", "energy_above_hull_meV_per_atom": 489, "band_gap_eV": 2.08, "magnetic_order": "none"}, "notes_on_the_results": {"notes": ["The gap with spin–orbit coupling is HSE06's, less the 0.01 eV that the coupling takes from the gap in r²SCAN on this structure.", "The remaining notes are on the crystal's structure and ground state.", "The crystal's relaxation moved far from the starting structure.", "Its volume ends 6% smaller than in the measured structure from which it began. The calculation leaves out thermal and zero-point expansion."]}, "run_times": {"this_property": ["HSE06 single point with band energies (68 atoms, 18 k-points, bands at 7 k-points): 58 s on 32 vCPUs (AMD EPYC).", "r²SCAN single point, 2 runs (68 atoms): 16 s (18 k-points) and 37 s (60 k-points) on 16 vCPUs (AMD EPYC).", "r²SCAN single point with band energies, 2 runs (68 atoms, 18 k-points): 19 s (bands at 15 k-points) and 46 s (bands at 62 k-points) on 16 vCPUs (AMD EPYC).", "r²SCAN+SOC single point with band energies (68 atoms, 18 k-points, with a search for the band edges over many further k-points): 3.5 min on 16 vCPUs (AMD EPYC).", "Together these used 2.0 vCPU-hours.", "Of these, the runs added for a study of the band edges with spin–orbit coupling (methods run: r²SCAN, r²SCAN+SOC) used 88 vCPU-minutes.", "A calculation may also rest on runs that weren't added for it."]}}